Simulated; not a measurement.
{"formula": "Nb3Cr2Mn7", "space_group": "R-3m", "property": "magnetic ordering temperature, exchange couplings and magnons", "method": {"name": "r²SCAN linear response, with a classical Monte Carlo", "program": "The DFT code and UppASD 6.0.2"}, "notes": ["The spins are turned slightly, with all the electrons free to relax, and the energy is mapped on E = −Σ J e·e over pairs of unit vectors, so a positive J favours parallel spins.", "The model leaves out anisotropy, which can hold a collinear order against a small gain.", "The Curie–Weiss temperature is much rougher than an ordering temperature, and can have the wrong sign where couplings compete.", "A coupling's neighbours are the number of such pairs that an atom of its first site has, on average.", "An element's sites are numbered as they come in the structure.", "The remaining notes are on the crystal's structure and ground state.", "r²SCAN puts the magnetic metals Cr, Fe and Co too low in energy beside many of their compounds, so one that has been made can seem unstable, most of all where that element is among its competing phases.", "r²SCAN can give a metal moments that are too large, or that the real one lacks, and can choose the wrong order."], "caution": "Some of these results are doubtful; see the notes after them.", "values": {"curie_temperature_K": null, "mean_field_temperature_K": null, "curie_weiss_temperature_K": -2130, "model_keeps_the_order": false, "magnon_bandwidth_meV": null, "mean_spins_with_what_they_induce_μB": {"Cr": 2.38, "Mn1": 2.3, "Mn2": 2.61}, "chief_couplings": [{"pair": "Mn1–Mn2", "distance_Å": 2.41, "neighbours": 6, "spins": "opposed", "J_meV": -74.1}, {"pair": "Cr–Mn2", "distance_Å": 2.49, "neighbours": 6, "spins": "opposed", "J_meV": -97.0}, {"pair": "Mn2–Mn2", "distance_Å": 2.51, "neighbours": 2, "spins": "parallel", "J_meV": -93.1}, {"pair": "Mn2–Mn2", "distance_Å": 2.58, "neighbours": 2, "spins": "parallel", "J_meV": -68.6}, {"pair": "Mn2–Mn2", "distance_Å": 4.41, "neighbours": 4, "spins": "parallel", "J_meV": 15.4}, {"pair": "Mn2–Mn2", "distance_Å": 4.83, "neighbours": 1, "spins": "parallel", "J_meV": -15.5}, {"pair": "Mn2–Mn2", "distance_Å": 5.09, "neighbours": 4, "spins": "parallel", "J_meV": 20.9}, {"pair": "Mn2–Mn2", "distance_Å": 5.09, "neighbours": 2, "spins": "parallel", "J_meV": -20.7}, {"pair": "Cr–Cr", "distance_Å": 2.94, "neighbours": 3, "spins": "parallel", "J_meV": -2.5}, {"pair": "Cr–Mn1", "distance_Å": 3.9, "neighbours": 1, "spins": "parallel", "J_meV": 0.9}]}, "structure": {"cell": {"a": 5.09, "c": 23.462}, "sites": [["Nb", "3a", 0, 0, 0], ["Nb", "6c", 0, 0, 0.1424], ["Cr", "6c", 0, 0, 0.3339], ["Mn", "3b", 0, 0, 0.5], ["Mn", "18h", 0.1646, 0.8354, 0.2477]], "relaxed_in": "r²SCAN", "starting_structure": "a calculated one from the Alexandria database"}, "ground_state": {"method": "r²SCAN", "program": "dft", "energy_above_hull_meV_per_atom": 167, "magnetic_order": "ferrimagnetic"}, "notes_on_the_results": {"notes": ["In this calculation it is a metal. The moments on Nb1 (0.44 μB) and Nb2 (0.74 μB) count as induced, and not as spins. Induced moments are by Hirshfeld's partitioning.", "All of one atom's couplings add up to: Cr +659, Mn1 +515, Mn2 +87.6 meV. In such a sum each counts as positive where it favours this order. The model fades them out between 12 and 24 Å, and each sum is of the faded ones, though the chief couplings are given whole. In the model, parallel spins lie 408 meV per spin above this order, with the structure held.", "Cooled in UppASD, the model ends in a spiral or canted state, 42 meV per spin below this order. That gain is 24.5% of the cooled state's energy. In that state the Cr–Mn2 pairs at 2.49 Å that are opposed in this order have a mean cosine of −0.54, and the Mn2–Mn2 pairs at 2.51 Å that are parallel in this order have a mean cosine of −0.06.", "In a classical Monte Carlo (UppASD) the cooled state orders at 721 K, against 1410 K in mean field. Since that state isn't the collinear order that was calculated, neither of its temperatures is given as a value. Couplings from small turns may not hold so far from the calculated order, so they suggest only that turning some spins would lower it. In a ferrimagnet the Curie–Weiss temperature describes only the susceptibility far above the transition, and says little about the transition itself.", "The response is on a k-mesh of 500 points, with a smearing of 0.1 eV.", "A metal's distant couplings converge slowly. In our test on 142 metals of up to 16 atoms, by the force theorem, a k-mesh 1.5 times as fine, with the couplings faded out by 36 Å, changed the mean-field temperature by a median 1%. It changed those stiffnesses and magnon speeds that we would give as values by a median 3%, and one in ten by over 14%, and it reversed the order's stability against small turns in 9 of the metals."]}, "run_times": {"this_property": ["r²SCAN single point (12 atoms, 108 k-points, spin-polarised, light settings): 16 s on 4 vCPUs (Intel Xeon).", "r²SCAN single point with exchange couplings (12 atoms, 500 k-points, spin-polarised): 13 min on 8 vCPUs (Intel Xeon).", "UppASD, classical Heisenberg Monte Carlo temperature scan with the model's ground state (9 spins and 13,356 couplings per cell, supercells of some thousands of spins): 16 min on 4 vCPUs (Intel Xeon).", "Together these used 2.8 vCPU-hours."]}}